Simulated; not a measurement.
{"formula": "RhPdZnSn", "space_group": "I-4m2", "property": "Bader charges", "method": {"name": "r²SCAN, with Bader's analysis of the density", "program": "our DFT code", "known_error": "In our tests on over 100 crystals, our DFT code's and VASP's mean charges of an element differed by 0.01 e in the median, and by about 0.3 e at most, in perchlorates, where our DFT code's match a calculation with all the electrons."}, "notes": ["A Bader charge is not an oxidation state: in a salt it's usually smaller, and in an alloy it also counts how the atoms share the space.", "Our own script averages the atoms' charges, and gives any maximum of the density on a bond between two like atoms of a non-metal or metalloid to those atoms.", "Electrons between the atoms, as in an electride, count as an atom's unless the density has a maximum there.", "The values leave out spin–orbit coupling."], "values": {"mean_charges_e": {"Rh": -0.65, "Pd": -0.52, "Zn": 0.48, "Sn": 0.69}, "mean_basin_volumes_Å3": {"Rh": 17.5, "Pd": 16.8, "Zn": 11.6, "Sn": 15.8}}, "structure": {"cell": {"a": 4.184, "c": 7.045}, "sites": [["Rh", "2a", 0, 0, 0], ["Pd", "2b", 0, 0, 0.5], ["Zn", "2c", 0, 0.5, 0.25], ["Sn", "2d", 0, 0.5, 0.75]], "relaxed_in": "r²SCAN", "starting_structure": "a calculated one from the Alexandria database"}, "ground_state": {"method": "r²SCAN", "program": "our DFT code", "energy_above_hull_meV_per_atom": 80, "magnetic_order": "none"}, "run_times": {"this_property": ["Our DFT code, r²SCAN single point with Bader charges (4 atoms, 3,456 k-points): 29 s on 4 vCPUs (AMD EPYC)."]}}